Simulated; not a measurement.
{"formula": "ErVO4", "space_group": "I4_1/amd", "property": "relaxed structure and ground state", "method": {"name": "RPBE", "program": "our DFT code", "in_general": "The crystal is relaxed with density functional theory in our DFT code, a plane-wave PAW code, using RPBE, a GGA functional, with spin. DFT starts from a learned potential's guess (PET-MAD or PET-OMat) where that lies near the starting structure, and from the starting structure too where the guess goes far. A few collinear magnetic orders are tried wherever a moment survives, and the relaxation keeps the starting symmetry unless such an order lowers it. All this is at 0 K, for perfectly ordered crystals, without zero-point energy, spin–orbit coupling, a Hubbard U or long-range dispersion forces.", "caveats": ["Holding 4f in the core can leave false steps in formation energy against La and Lu, which keep it in the valence. We haven't measured them in RPBE. A frozen 4f shell overstates the lanthanides' contraction. In our r²SCAN tests against measured cells, insulators' volumes were typically 2% too large with Pr or Nd and 1 to 2% too small with Dy to Tm, against 0.5% too large with Y, La or Lu.", "Our PAW files hold the 4f electrons of Er in the core, as those of a trivalent ion, so its 4f moments and levels are left out unless a method treats that shell by name."]}, "notes": ["Er is calculated as trivalent, with its 4f electrons held in the core, so their moment and levels are left out. Its PAW file is pslibrary's, regenerated by Quantum ESPRESSO 7.5's atomic code with an added f projector that was set by agreement with VASP.", "Holding 4f in the core can leave false steps in formation energy against La and Lu, which keep it in the valence. We haven't measured them in RPBE. A frozen 4f shell overstates the lanthanides' contraction. In our r²SCAN tests against measured cells, insulators' volumes were typically 2% too large with Pr or Nd and 1 to 2% too small with Dy to Tm, against 0.5% too large with Y, La or Lu."], "structure": {"origin_choice": 2, "cell": {"a": 7.211, "c": 6.323}, "sites": [["Er", "4a", 0, 0.75, 0.125], ["V", "4b", 0, 0.25, 0.375], ["O", "16h", 0, 0.0657, 0.2005]], "relaxed_in": "RPBE", "starting_structure": "a measured one from the Crystallography Open Database", "before_relaxation": {"space_group": "I4_1/amd", "origin_choice": 2, "cell": {"a": 7.098, "c": 6.272}, "sites": [["Er", "4a", 0, 0.75, 0.125], ["V", "4b", 0, 0.25, 0.375], ["O", "16h", 0, 0.063, 0.2]]}}, "values": {"volume_Å3_per_atom": 13.7, "density_g_per_cm3": 5.7, "formation_energy_eV_per_atom": -2.907, "band_gap_eV": 2.91, "least_direct_gap_eV": 2.91, "magnetic_order_without_4f_moments": "none"}, "measured": ["Measured at an unlisted temperature: a = 7.098 Å and c = 6.272 Å (Baglio and Sovers, Journal of Solid State Chemistry 3, 458, 1971; COD 1527109). The relaxed volume is 4.0% larger. In the measured cell, the relaxed fractional coordinates put every atom within 0.02 Å of its measured place."], "notes_on_the_results": {"notes": ["Relaxed ErVO₄: space group I4_1/amd, 12 atoms in the primitive cell, 13.70 Å³ per atom, 5.70 g/cm³", "Neighbours: Er has 8 O (4 at 2.33 and 4 at 2.45 Å) [distorted ErO₈ triangular dodecahedron]. V has 4 O at 1.73 Å [VO₄ tetrahedron, angles 101 to 114°]. O has 1 V at 1.73 Å and 2 Er at 2.33 and 2.45 Å. The shortest Er–V distance is 3.16 Å, Er–Er 3.94 Å and V–V 3.94 Å.", "Formation energy: −2.907 eV per atom, from hcp Er (space group P6_3/mmc), bcc V (space group Im-3m) and O₂ molecules.", "Magnetism: no moments survive from a start with parallel spins. Er's 4f moment is left out, since its 4f electrons are held in the core.", "Band gap (RPBE): 2.91 eV, direct, at Γ."]}, "run_times": {"this_calculation": ["The learned potential PET-OMat, first guess at the structure, which DFT may not use (12 atoms): 9 s on 4 vCPUs (AMD EPYC).", "Our DFT code, RPBE single point, 2 runs (12 atoms): 4 s (4×4×4 k-mesh, spin-polarised) and 8 s (256 k-points) on 4 vCPUs.", "Our DFT code, RPBE relaxation (12 atoms, 4×4×4 k-mesh, 6 steps): 17 s on 4 vCPUs (Intel Xeon).", "Our DFT code, RPBE single point with band energies, 2 runs (12 atoms, 4×4×4 k-mesh): 2 s (bands at 9 k-points) and 5 s (bands at 60 k-points) on 4 vCPUs (AMD EPYC).", "Together these used 3.0 vCPU-minutes."]}}